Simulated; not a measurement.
{"formula": "CaLu2S4", "space_group": "Pnma", "property": "band gap under pressure", "method": {"name": "r²SCAN, from cells of slightly less and more volume with the shape and atoms relaxed, at 0 K", "program": "dft", "known_error": "In our tests of r²SCAN on nine mostly stiff crystals without moments, the gap's dE/d ln V was on average 1.0 eV from the measured one and its dE/dP 7 meV per GPa, though a soft crystal's error per GPa can be many times that."}, "notes": ["The remaining notes are on the crystal's structure and ground state.", "The gap in r²SCAN is typically 20 to 30% too narrow, by our tests."], "caution": "The crystal's structure or ground state is in some doubt; see the notes after the results.", "structure": {"cell": {"a": 12.756, "b": 3.824, "c": 12.949}, "sites": [["Ca", "4c", 0.1309, 0.25, 0.0841], ["Lu", "4c", 0.3522, 0.25, 0.2983], ["Lu", "4c", 0.3934, 0.25, 0.9179], ["S", "4c", 0.0317, 0.25, 0.8815], ["S", "4c", 0.2414, 0.25, 0.4739], ["S", "4c", 0.2833, 0.25, 0.7393], ["S", "4c", 0.4661, 0.25, 0.1186]], "relaxed_in": "r²SCAN", "starting_structure": "a measured one from the Crystallography Open Database"}, "values": {"gap_slope_with_pressure_meV_per_GPa": -52.2, "gap_slope_with_log_volume_eV": 3.69, "least_direct_gap_slope_with_log_volume_eV": 3.69, "hydrostatic_bulk_modulus_GPa": 70.7}, "ground_state": {"method": "r²SCAN", "program": "dft", "energy_above_hull_meV_per_atom": 0, "band_gap_eV": 1.86, "magnetic_order": "none"}, "notes_on_the_results": {"notes": ["With 2% less and more volume (steps of 0.02 in ln V), and the shape and atoms relaxed, the pressure changes by +1.48 and −1.35 GPa, which is a bulk modulus of 70.7 GPa. Each 1% of volume changes a by 0.33%, b by 0.29% and c by 0.38%.", "The r²SCAN gap changes by −75 meV when squeezed and by +72 meV when stretched, so dE/d ln V is 3.69 eV and dE/dP is −52.2 meV per GPa.", "The gap stays direct, so the least direct gap has nearly the same slope.", "The remaining notes are on the crystal's structure and ground state.", "Learned potentials relaxed some other structures of this formula and put them higher, and DFT didn't calculate them, so one may still be lower."]}, "run_times": {"this_property": ["r²SCAN relaxation in a fixed cell, 6 runs (28 atoms, 56 k-points): from 23 s to 70 s (both of those: 4 steps) on 16 vCPUs, summing to 4.3 min.", "r²SCAN single point with band energies, 3 runs (28 atoms, 20 k-points, bands at 14 k-points): 15 to 41 s each on 16 vCPUs, summing to 76 s.", "Together these used 89 vCPU-minutes."]}}